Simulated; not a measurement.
{"material": "amorphous LaNbO₄ on Si", "family": "amorphous insulators on silicon, germanium and other cubic channels", "design": {"channel": "Si", "host": "Nb", "guest": "La", "share": 0.5, "nitrogen": 0}, "what": "one periodic stack of amorphous LaNbO₄ and Si(001), with two interfaces", "formula": "La18Nb18O88Si88", "method": "A stack is periodic, with two abrupt interfaces on Si(001), and has no native oxide, interlayer, hydrogen or fixed charge. The insulator has just enough extra anions to take the electrons of the faces' cut bonds. The insulator was melted and quenched between the faces by the learned potential PET-MAD, with every mass set to 25 u, under restraints that keep the channel whole, its back bonds free of anions, the anions apart and the film unpolarised. Then r²SCAN relaxed it for up to about eight steps at one k-point, with the channel's inner planes held, and lined up the two sides by the potentials at their atoms. The insulator's edges are medians over 6 cells of the glass alone, which PET-MAD quenched and r²SCAN relaxed. They are from PBE0 with 1/ε∞ of exact exchange, in one snapshot of PET-MAD's zero-point and 300 K vibrations. The channel's edges are HSE06's at r²SCAN's lattice, with the valence edge raised as spin–orbit coupling raises r²SCAN's. The code is our DFT code, but for the channel's lattice and spin–orbit shift and the glass's ε∞, which are VASP's.", "check_against_measurements": {"summary": "This method failed its check, against internal photoemission from one group on 12 channels and photoemission from seven groups on silicon. Between channels, a change in the insulator's conduction edge over the channel's valence edge was 0.68 eV off (root mean square), where 0.5 was allowed and predicting no change gives 0.70. A change of insulator was 0.69 eV off for electrons, against 0.64, and 0.87 for holes, against 0.92. Without silica, both were about twice as far off as predicting no change. Against internal photoemission, the conduction edges of insulators other than silica lay 0.5 eV too low on silicon, on average, and 0.5 eV too high on germanium. Barriers for holes were 0.7 eV too high on average, and Al₂O₃'s and HfO₂'s on silicon 0.9 to 2.3 eV too high. Nine of the alloy channels weren't compared, SiGe among them. The channel's gap, which the barrier for electrons subtracts, is unchecked, as are the density, the permittivity and the bonds.", "properties": {}}, "caveats": ["The potential feels no long-range field, and it sets where the ions near the interface end up, and so the interface's dipole. Melting eight pairs again in r²SCAN moved their mean barriers by up to 0.7 eV, and the standard errors leave that out.", "A stack has a gap if r²SCAN gives it over 0.3 eV at its one k-point. The others are averaged in, and the mean is unsound if they are the majority.", "By our own rule, a cell is partly crystallised if its cations' strongest Bragg peak is over half a perfect crystal's. Glassy ones have 0.15 to 0.4 of it, and some lie between.", "The hybrid's gaps of these glasses can miss those of real films by about 2 eV either way. Silica's is 9.9 eV against a measured 8.9 (Afanas'ev and Stesmans, 2000)."], "against_photoemission": "This very pair wasn't compared. In the check's AlLaO₃ on Si, the insulator's conduction edge over the channel's valence edge is within 0.1 eV of one group's measured value, and the barrier for holes is 0.36 eV above what follows from that group's gap of the insulator. In the check's LaLuO₃ on Si, the insulator's conduction edge over the channel's valence edge is 0.12 eV below one group's measured value, and the barrier for holes is 0.21 eV above what follows from that group's gap of the insulator. In the check's LaScO₃ on Si, the insulator's conduction edge over the channel's valence edge is 0.18 eV below one group's measured value, and the barrier for holes is within 0.1 eV of what follows from that group's gap of the insulator. This design may miss by another amount.", "this_stack": {"electron_barrier_ev": 1.25, "hole_barrier_ev": 2.997, "r2scan_gap_at_one_k_point_ev": 0.904}, "mean_of_all_stacks": {"electron_barrier_ev": 1.068, "hole_barrier_ev": 3.179, "percent_with_a_gap": 100.0}, "partly_crystallised": false, "strongest_bragg_peak_of_the_cations": 0.264, "mean_atom_of_the_channel_faces": {"bonds_to_insulator_anions": 1.938, "bonds_to_insulator_cations": 0.0, "bonds_along_the_face": 0.0, "share_with_under_four_bonds": 0.062}, "largest_force_left_ev_angstrom": 0.122, "quench_ps": 14.4, "structure_from_learned_potential": {"lattice_angstrom": [[10.88, 0.0, 0.0], [0.0, 10.88, 0.0], [0.0, 0.0, 31.886]], "sites_fractional": [["Si", 0.0234, 0.0136, 0.4241], ["Si", 0.2211, 0.231, 0.4299], ["Si", 0.0583, 0.5532, 0.4307], ["Si", 0.26, 0.756, 0.4159], ["Si", 0.4563, 0.9652, 0.4333], ["Si", 0.7788, 0.2605, 0.4203], ["Si", 0.517, 0.5129, 0.4317], ["Si", 0.7349, 0.7172, 0.4302], ["Si", 0.1307, 0.3848, 0.3874], ["Si", 0.3696, 0.1206, 0.3884], ["Si", 0.1276, 0.8802, 0.3789], ["Si", 0.3863, 0.617, 0.3821], ["Si", 0.6244, 0.3735, 0.3869], ["Si", 0.8778, 0.1142, 0.3815], ["Si", 0.6202, 0.8696, 0.3905], ["Si", 0.8867, 0.625, 0.3877], ["Si", 0.0022, 0.2566, 0.3427], ["Si", 0.2539, 0.006, 0.3397], ["Si", 0.9973, 0.7508, 0.3408], ["Si", 0.253, 0.4985, 0.341], ["Si", 0.4981, 0.2464, 0.344], ["Si", 0.7418, 0.993, 0.3428], ["Si", 0.5047, 0.7516, 0.3416], ["Si", 0.7559, 0.4998, 0.3435], ["Si", 0.125, 0.125, 0.2986], ["Si", 0.375, 0.375, 0.2986], ["Si", 0.125, 0.625, 0.2986], ["Si", 0.375, 0.875, 0.2986], ["Si", 0.625, 0.125, 0.2986], ["Si", 0.875, 0.375, 0.2986], ["Si", 0.625, 0.625, 0.2986], ["Si", 0.875, 0.875, 0.2986], ["Si", 0.0, 0.0, 0.2559], ["Si", 0.25, 0.25, 0.2559], ["Si", 0.0, 0.5, 0.2559], ["Si", 0.25, 0.75, 0.2559], ["Si", 0.5, 0.0, 0.2559], ["Si", 0.75, 0.25, 0.2559], ["Si", 0.5, 0.5, 0.2559], ["Si", 0.75, 0.75, 0.2559], ["Si", 0.125, 0.375, 0.2133], ["Si", 0.375, 0.125, 0.2133], ["Si", 0.125, 0.875, 0.2133], ["Si", 0.375, 0.625, 0.2133], ["Si", 0.625, 0.375, 0.2133], ["Si", 0.875, 0.125, 0.2133], ["Si", 0.625, 0.875, 0.2133], ["Si", 0.875, 0.625, 0.2133], ["Si", 0.0, 0.25, 0.1706], ["Si", 0.25, 0.0, 0.1706], ["Si", 0.0, 0.75, 0.1706], ["Si", 0.25, 0.5, 0.1706], ["Si", 0.5, 0.25, 0.1706], ["Si", 0.75, 0.0, 0.1706], ["Si", 0.5, 0.75, 0.1706], ["Si", 0.75, 0.5, 0.1706], ["Si", 0.125, 0.125, 0.1279], ["Si", 0.375, 0.375, 0.1279], ["Si", 0.125, 0.625, 0.1279], ["Si", 0.375, 0.875, 0.1279], ["Si", 0.625, 0.125, 0.1279], ["Si", 0.875, 0.375, 0.1279], ["Si", 0.625, 0.625, 0.1279], ["Si", 0.875, 0.875, 0.1279], ["Si", 0.9965, 0.0036, 0.0844], ["Si", 0.2494, 0.2512, 0.0844], ["Si", 0.9985, 0.4986, 0.087], ["Si", 0.2489, 0.7541, 0.0866], ["Si", 0.5037, 0.9984, 0.0852], ["Si", 0.7441, 0.2547, 0.0836], ["Si", 0.5013, 0.4978, 0.0834], ["Si", 0.7488, 0.7516, 0.0843], ["Si", 0.1243, 0.3821, 0.0433], ["Si", 0.3793, 0.125, 0.0435], ["Si", 0.1259, 0.88, 0.0433], ["Si", 0.3743, 0.6303, 0.0449], ["Si", 0.6177, 0.3724, 0.0361], ["Si", 0.872, 0.1312, 0.0412], ["Si", 0.6329, 0.8816, 0.0395], ["Si", 0.8688, 0.6155, 0.0445], ["Si", 0.9865, 0.2728, 0.0004], ["Si", 0.2804, 0.9814, 0.0009], ["Si", 0.0081, 0.7317, 0.0073], ["Si", 0.2244, 0.5362, 0.0033], ["Si", 0.5016, 0.2269, 0.9936], ["Si", 0.7279, 0.038, 0.9947], ["Si", 0.4858, 0.7665, 0.0023], ["Si", 0.7739, 0.4737, 0.9963], ["O", 0.0864, 0.3125, 0.84], ["O", 0.787, 0.0079, 0.9481], ["O", 0.9362, 0.6589, 0.6082], ["O", 0.2417, 0.4631, 0.6457], ["O", 0.0925, 0.509, 0.9111], ["O", 0.0692, 0.8563, 0.8178], ["Nb", 0.2446, 0.333, 0.6074], ["La", 0.0907, 0.047, 0.6015], ["O", 0.5745, 0.6896, 0.7933], ["O", 0.5434, 0.1625, 0.8527], ["O", 0.5203, 0.2264, 0.7712], ["O", 0.3536, 0.8512, 0.4416], ["O", 0.3897, 0.9399, 0.8427], ["O", 0.5977, 0.9877, 0.783], ["Nb", 0.4431, 0.2029, 0.714], ["O", 0.5281, 0.5625, 0.6907], ["Nb", 0.0656, 0.6576, 0.8888], ["Nb", 0.96, 0.9542, 0.6949], ["O", 0.0575, 0.5419, 0.6897], ["O", 0.8797, 0.371, 0.9857], ["O", 0.978, 0.9479, 0.4666], ["O", 0.0524, 0.894, 0.5522], ["O", 0.8546, 0.3367, 0.7082], ["La", 0.745, 0.17, 0.7642], ["Nb", 0.7167, 0.4464, 0.8922], ["O", 0.0913, 0.037, 0.7213], ["O", 0.4225, 0.4708, 0.7952], ["Nb", 0.6572, 0.1036, 0.8957], ["La", 0.6637, 0.3932, 0.6746], ["O", 0.868, 0.4564, 0.8687], ["O", 0.2535, 0.277, 0.4767], ["O", 0.7783, 0.0676, 0.8596], ["O", 0.4091, 0.8157, 0.5364], ["Nb", 0.9304, 0.9661, 0.8321], ["O", 0.7497, 0.0232, 0.505], ["O", 0.64, 0.612, 0.8793], ["Nb", 0.9053, 0.9774, 0.5214], ["O", 0.0541, 0.2107, 0.9606], ["O", 0.8382, 0.3008, 0.4628], ["La", 0.004, 0.3226, 0.5122], ["O", 0.9261, 0.7999, 0.9717], ["O", 0.5318, 0.7278, 0.9558], ["O", 0.4957, 0.0255, 0.4772], ["O", 0.3611, 0.37, 0.5646], ["O", 0.9159, 0.051, 0.6492], ["O", 0.6218, 0.3328, 0.5432], ["O", 0.1703, 0.6225, 0.5578], ["O", 0.549, 0.9718, 0.5898], ["La", 0.0276, 0.9873, 0.9474], ["O", 0.3809, 0.3931, 0.8741], ["O", 0.7363, 0.5266, 0.9492], ["O", 0.6096, 0.4142, 0.8428], ["O", 0.1073, 0.1322, 0.4384], ["Nb", 0.4837, 0.6922, 0.6582], ["O", 0.3238, 0.0843, 0.5516], ["La", 0.1639, 0.673, 0.6279], ["O", 0.6333, 0.1864, 0.6988], ["Nb", 0.4515, 0.0478, 0.8059], ["Nb", 0.5147, 0.5933, 0.8341], ["O", 0.3188, 0.7031, 0.6836], ["O", 0.4568, 0.4607, 0.4741], ["O", 0.432, 0.0636, 0.6803], ["Nb", 0.6989, 0.4768, 0.5555], ["O", 0.2426, 0.1828, 0.6325], ["O", 0.5817, 0.9538, 0.9063], ["O", 0.2906, 0.4798, 0.9635], ["Nb", 0.9449, 0.4749, 0.7245], ["O", 0.2419, 0.0178, 0.9533], ["O", 0.861, 0.4801, 0.5377], ["O", 0.9441, 0.0863, 0.7922], ["O", 0.9491, 0.8129, 0.7415], ["O", 0.4535, 0.3392, 0.68], ["O", 0.6933, 0.2835, 0.9105], ["O", 0.2834, 0.8999, 0.6191], ["O", 0.1165, 0.6374, 0.9907], ["O", 0.4213, 0.2542, 0.9532], ["O", 0.1628, 0.7842, 0.9106], ["O", 0.794, 0.9969, 0.7229], ["O", 0.614, 0.1289, 0.9787], ["La", 0.3711, 0.8434, 0.9081], ["O", 0.8017, 0.5734, 0.6918], ["La", 0.2847, 0.4918, 0.7191], ["O", 0.1619, 0.6647, 0.442], ["O", 0.3789, 0.8699, 0.9901], ["La", 0.635, 0.8492, 0.5208], ["La", 0.2817, 0.9154, 0.7002], ["O", 0.0712, 0.5996, 0.8299], ["Nb", 0.0442, 0.7231, 0.7803], ["O", 0.8124, 0.8482, 0.8191], ["La", 0.7309, 0.7711, 0.9285], ["La", 0.4434, 0.2354, 0.5107], ["Nb", 0.3862, 0.9424, 0.5746], ["La", 0.1497, 0.1822, 0.7775], ["O", 0.186, 0.695, 0.7542], ["O", 0.623, 0.6177, 0.4408], ["O", 0.3412, 0.0395, 0.7598], ["Nb", 0.4478, 0.324, 0.8285], ["O", 0.0234, 0.5128, 0.4775], ["O", 0.9608, 0.1253, 0.545], ["O", 0.8187, 0.8238, 0.6696], ["O", 0.606, 0.6107, 0.5391], ["O", 0.3274, 0.1973, 0.8224], ["O", 0.8612, 0.3436, 0.7932], ["O", 0.0125, 0.0163, 0.8801], ["La", 0.9791, 0.6824, 0.5318], ["Nb", 0.8, 0.6742, 0.6423], ["O", 0.4014, 0.6506, 0.6079], ["O", 0.9148, 0.5853, 0.772], ["La", 0.6514, 0.9933, 0.6594], ["O", 0.2889, 0.2766, 0.7331], ["O", 0.6419, 0.7231, 0.6245], ["Nb", 0.9829, 0.4269, 0.8199], ["O", 0.8239, 0.8464, 0.5526], ["O", 0.3941, 0.6752, 0.8605], ["O", 0.9077, 0.7141, 0.8928], ["O", 0.081, 0.862, 0.6639], ["O", 0.5342, 0.8372, 0.6903], ["La", 0.2324, 0.326, 0.9228], ["O", 0.7898, 0.7561, 0.4749], ["La", 0.7183, 0.8084, 0.7557], ["O", 0.7227, 0.4912, 0.6141], ["O", 0.0982, 0.3196, 0.579], ["O", 0.0785, 0.408, 0.761], ["La", 0.3737, 0.59, 0.5374]]}, "structure_after_r2scan": {"lattice_angstrom": [[10.88, 0.0, 0.0], [0.0, 10.88, 0.0], [0.0, 0.0, 31.886]], "sites_fractional": [["Si", 0.0229, 0.0131, 0.4213], ["Si", 0.2169, 0.2315, 0.428], ["Si", 0.0573, 0.5532, 0.4284], ["Si", 0.2596, 0.7565, 0.4142], ["Si", 0.4544, 0.9655, 0.4317], ["Si", 0.7757, 0.259, 0.4193], ["Si", 0.517, 0.5138, 0.4292], ["Si", 0.7347, 0.7169, 0.4295], ["Si", 0.1292, 0.3849, 0.386], ["Si", 0.3688, 0.1214, 0.3879], ["Si", 0.128, 0.8801, 0.3773], ["Si", 0.3859, 0.6178, 0.381], ["Si", 0.6237, 0.3739, 0.3855], ["Si", 0.8764, 0.1141, 0.3803], ["Si", 0.6201, 0.8701, 0.3908], ["Si", 0.8861, 0.6268, 0.3871], ["Si", 0.0014, 0.2563, 0.3418], ["Si", 0.2543, 0.0065, 0.3389], ["Si", 0.9971, 0.7508, 0.34], ["Si", 0.2532, 0.4989, 0.3403], ["Si", 0.4975, 0.2459, 0.3433], ["Si", 0.7406, 0.9919, 0.3422], ["Si", 0.5053, 0.7523, 0.3413], ["Si", 0.7567, 0.5003, 0.3429], ["Si", 0.125, 0.125, 0.2986], ["Si", 0.375, 0.375, 0.2986], ["Si", 0.125, 0.625, 0.2986], ["Si", 0.375, 0.875, 0.2986], ["Si", 0.625, 0.125, 0.2986], ["Si", 0.875, 0.375, 0.2986], ["Si", 0.625, 0.625, 0.2986], ["Si", 0.875, 0.875, 0.2986], ["Si", 0.0, 0.0, 0.2559], ["Si", 0.25, 0.25, 0.2559], ["Si", 0.0, 0.5, 0.2559], ["Si", 0.25, 0.75, 0.2559], ["Si", 0.5, 0.0, 0.2559], ["Si", 0.75, 0.25, 0.2559], ["Si", 0.5, 0.5, 0.2559], ["Si", 0.75, 0.75, 0.2559], ["Si", 0.125, 0.375, 0.2133], ["Si", 0.375, 0.125, 0.2133], ["Si", 0.125, 0.875, 0.2133], ["Si", 0.375, 0.625, 0.2133], ["Si", 0.625, 0.375, 0.2133], ["Si", 0.875, 0.125, 0.2133], ["Si", 0.625, 0.875, 0.2133], ["Si", 0.875, 0.625, 0.2133], ["Si", 0.0, 0.25, 0.1706], ["Si", 0.25, 0.0, 0.1706], ["Si", 0.0, 0.75, 0.1706], ["Si", 0.25, 0.5, 0.1706], ["Si", 0.5, 0.25, 0.1706], ["Si", 0.75, 0.0, 0.1706], ["Si", 0.5, 0.75, 0.1706], ["Si", 0.75, 0.5, 0.1706], ["Si", 0.125, 0.125, 0.1279], ["Si", 0.375, 0.375, 0.1279], ["Si", 0.125, 0.625, 0.1279], ["Si", 0.375, 0.875, 0.1279], ["Si", 0.625, 0.125, 0.1279], ["Si", 0.875, 0.375, 0.1279], ["Si", 0.625, 0.625, 0.1279], ["Si", 0.875, 0.875, 0.1279], ["Si", 0.999, 0.0009, 0.0846], ["Si", 0.2492, 0.2504, 0.0848], ["Si", 0.9983, 0.4984, 0.087], ["Si", 0.2505, 0.7528, 0.0867], ["Si", 0.5029, 0.9978, 0.0854], ["Si", 0.7453, 0.2531, 0.0844], ["Si", 0.4998, 0.4992, 0.0838], ["Si", 0.7491, 0.7501, 0.0846], ["Si", 0.1254, 0.3815, 0.0437], ["Si", 0.3757, 0.1215, 0.0439], ["Si", 0.1276, 0.8763, 0.0432], ["Si", 0.3727, 0.6295, 0.044], ["Si", 0.6177, 0.3718, 0.0384], ["Si", 0.8729, 0.1274, 0.0424], ["Si", 0.6305, 0.8777, 0.0401], ["Si", 0.8688, 0.6157, 0.0442], ["Si", 0.9847, 0.272, 0.0025], ["Si", 0.2791, 0.978, 0.9999], ["Si", 0.009, 0.7303, 0.0066], ["Si", 0.2225, 0.5354, 0.0023], ["Si", 0.5058, 0.2243, 0.9974], ["Si", 0.7273, 0.0318, 0.997], ["Si", 0.4836, 0.7658, 0.0014], ["Si", 0.7724, 0.4695, 0.9984], ["O", 0.0793, 0.288, 0.8358], ["O", 0.7816, 0.0034, 0.9494], ["O", 0.9261, 0.6638, 0.6051], ["O", 0.2517, 0.4496, 0.6438], ["O", 0.097, 0.4711, 0.9105], ["O", 0.0907, 0.858, 0.8089], ["Nb", 0.2265, 0.3339, 0.6015], ["La", 0.0801, 0.0184, 0.5984], ["O", 0.5983, 0.6592, 0.7888], ["O", 0.5556, 0.141, 0.8507], ["O", 0.5302, 0.2035, 0.7703], ["O", 0.352, 0.8515, 0.4402], ["O", 0.4014, 0.9196, 0.8382], ["O", 0.6162, 0.9651, 0.7822], ["Nb", 0.4466, 0.1944, 0.7134], ["O", 0.5601, 0.5747, 0.682], ["Nb", 0.0668, 0.6222, 0.8906], ["Nb", 0.962, 0.9369, 0.6928], ["O", 0.0637, 0.5209, 0.6862], ["O", 0.8791, 0.3693, 0.9872], ["O", 0.9779, 0.942, 0.4628], ["O", 0.0483, 0.8868, 0.5443], ["O", 0.8488, 0.3243, 0.7089], ["La", 0.7507, 0.1575, 0.7595], ["Nb", 0.7237, 0.428, 0.8945], ["O", 0.0907, 0.0269, 0.7173], ["O", 0.4359, 0.4471, 0.7961], ["Nb", 0.6662, 0.0821, 0.8948], ["La", 0.6675, 0.3825, 0.6708], ["O", 0.8724, 0.4353, 0.8699], ["O", 0.2447, 0.2812, 0.4749], ["O", 0.7881, 0.0253, 0.8616], ["O", 0.4079, 0.8156, 0.5324], ["Nb", 0.9445, 0.9476, 0.8311], ["O", 0.7492, 0.0242, 0.4945], ["O", 0.6577, 0.5951, 0.8775], ["Nb", 0.8984, 0.9824, 0.5162], ["O", 0.0483, 0.2102, 0.9617], ["O", 0.8364, 0.2998, 0.4615], ["La", 0.0015, 0.3255, 0.5097], ["O", 0.9264, 0.8049, 0.9725], ["O", 0.5327, 0.7203, 0.9559], ["O", 0.4932, 0.0253, 0.476], ["O", 0.3438, 0.3673, 0.559], ["O", 0.9042, 0.0261, 0.6459], ["O", 0.6108, 0.3349, 0.5408], ["O", 0.1664, 0.6272, 0.5552], ["O", 0.5459, 0.9788, 0.5838], ["La", 0.0167, 0.9953, 0.9488], ["O", 0.3687, 0.3584, 0.8727], ["O", 0.7311, 0.5153, 0.9508], ["O", 0.6085, 0.3937, 0.8478], ["O", 0.1056, 0.131, 0.437], ["Nb", 0.4818, 0.6913, 0.652], ["O", 0.3165, 0.0814, 0.5457], ["La", 0.1609, 0.6565, 0.6263], ["O", 0.632, 0.1702, 0.6936], ["Nb", 0.4663, 0.0269, 0.8018], ["Nb", 0.5348, 0.5705, 0.8313], ["O", 0.3209, 0.6917, 0.6809], ["O", 0.4533, 0.4603, 0.471], ["O", 0.4129, 0.0811, 0.6723], ["Nb", 0.6887, 0.4802, 0.5509], ["O", 0.2123, 0.1784, 0.622], ["O", 0.5803, 0.941, 0.9069], ["O", 0.2928, 0.4772, 0.9636], ["Nb", 0.9437, 0.4651, 0.7211], ["O", 0.2323, 0.0219, 0.954], ["O", 0.8495, 0.4835, 0.5331], ["O", 0.947, 0.0749, 0.7935], ["O", 0.9632, 0.7924, 0.7354], ["O", 0.4651, 0.3522, 0.6908], ["O", 0.7043, 0.2603, 0.9102], ["O", 0.2814, 0.8947, 0.614], ["O", 0.1122, 0.6332, 0.9873], ["O", 0.4318, 0.2548, 0.9558], ["O", 0.1808, 0.741, 0.9048], ["O", 0.8046, 0.9823, 0.722], ["O", 0.6146, 0.1244, 0.9843], ["La", 0.3763, 0.8211, 0.9033], ["O", 0.8112, 0.5565, 0.6863], ["La", 0.2795, 0.4767, 0.7179], ["O", 0.1617, 0.6643, 0.4399], ["O", 0.3778, 0.8683, 0.9867], ["La", 0.631, 0.852, 0.518], ["La", 0.2898, 0.9126, 0.6927], ["O", 0.0579, 0.5856, 0.8301], ["Nb", 0.0458, 0.7113, 0.7804], ["O", 0.8533, 0.8089, 0.8141], ["La", 0.7349, 0.755, 0.9288], ["La", 0.4356, 0.2363, 0.5071], ["Nb", 0.383, 0.9442, 0.5697], ["La", 0.155, 0.1625, 0.7759], ["O", 0.1832, 0.6581, 0.7562], ["O", 0.6229, 0.6174, 0.4397], ["O", 0.3627, 0.0235, 0.7532], ["Nb", 0.4519, 0.2995, 0.8293], ["O", 0.0228, 0.5151, 0.4756], ["O", 0.958, 0.1248, 0.5424], ["O", 0.8056, 0.8051, 0.6717], ["O", 0.5979, 0.6141, 0.5336], ["O", 0.337, 0.1699, 0.8188], ["O", 0.8479, 0.3297, 0.7947], ["O", 0.0281, 0.9789, 0.8801], ["La", 0.9752, 0.6859, 0.528], ["Nb", 0.7886, 0.6639, 0.638], ["O", 0.3987, 0.641, 0.6032], ["O", 0.9119, 0.5725, 0.7679], ["La", 0.663, 0.9786, 0.6516], ["O", 0.2881, 0.2614, 0.7317], ["O", 0.64, 0.7379, 0.6176], ["Nb", 0.9793, 0.4065, 0.8172], ["O", 0.816, 0.8664, 0.5519], ["O", 0.4171, 0.6573, 0.8572], ["O", 0.9122, 0.6822, 0.9005], ["O", 0.0803, 0.8498, 0.6584], ["O", 0.5137, 0.8475, 0.68], ["La", 0.2389, 0.3069, 0.9291], ["O", 0.7904, 0.753, 0.4749], ["La", 0.7354, 0.7869, 0.7526], ["O", 0.7118, 0.4979, 0.61], ["O", 0.0772, 0.362, 0.5769], ["O", 0.0705, 0.3877, 0.7593], ["La", 0.3651, 0.5916, 0.5324]]}, "definitions": "The barrier for holes is the channel's valence edge less the insulator's, and that for electrons is the insulator's conduction edge less the channel's. By our own rule, the glass's valence edge passes over one filled level for every 20 anions, which in oxides usually puts it 0.2 to 0.7 eV under the highest, and with nitrogen can put it further. Its conduction edge passes over up to as many empty levels that are spread over fewer than ten atoms.", "run_times": ["r²SCAN and HSE06 on the channel's crystal in our DFT code (8 atoms): 26 s on 16 vCPUs (Intel Xeon).", "melt, quench and vibrations of the glass with PET-MAD, 6 runs (96 atoms): 1,830 to 2,358 s each on 4 vCPUs (AMD EPYC).", "r²SCAN relaxation of the glass in our DFT code, 6 runs (96 atoms): 200 to 916 s each on 16 vCPUs (AMD EPYC).", "levels of the glass in our DFT code, once with HSE06 and twice with dielectric-dependent PBE0, 6 runs (96 atoms): 263 to 400 s each on 16 vCPUs (AMD EPYC, Intel Xeon).", "melt and quench of the insulator on the channel with PET-MAD, 10 runs (212 atoms): 579 to 1,297 s each on 16 vCPUs (AMD EPYC, Intel Xeon).", "r²SCAN relaxation of the stack in our DFT code, 10 runs (212 atoms): 162 to 468 s each on 16 vCPUs (AMD EPYC, Intel Xeon)."]}